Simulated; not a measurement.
{"formula": "Pb4V2O4(Se2O5)(SeO3)4", "space_group": "Fdd2", "property": "the band gap in LAK, TASK, mTASK or HLE17, semilocal stand-ins for a hybrid", "method": {"name": "a meta-GGA made for gaps, starting from the crystal as relaxed in r²SCAN", "program": "VASP 6.6.1", "settings": {"functional": "LAK"}, "run_in": "LAK", "in_general": "Each meta-GGA is self-consistent on the ground state's structure and magnetic order, without spin–orbit coupling. Against measured gaps, our mean signed errors for s–p semiconductors and for insulators over 4.5 eV were: TASK +0.1 and −0.5 eV, mTASK +0.4 and +0.5, LAK −0.2 and −2.4, HLE17 −0.3 and −1.7, and r²SCAN −0.6 and −2.5. All were low for oxides with empty d shells, and TASK averaged −0.7 in oxides and fluorides. VASP gives the levels, and our own scripts find the band edges. Any check in GPAW calls Libxc through a wrapper of our own for LAK and HLE17, and makes some of its PAW files afresh."}, "structure": {"cell": {"a": 12.318, "b": 25.007, "c": 13.1}, "sites": [["Pb", "16b", 0.1047, 0.2106, 0], ["Pb", "16b", 0.1172, 0.1306, 0.7175], ["V", "16b", 0.11, 0.1324, 0.2564], ["Se", "16b", 0.0972, 0.0599, 0.9587], ["Se", "16b", 0.1075, 0.4495, 0.7252], ["Se", "16b", 0.1188, 0.0292, 0.5074], ["O", "8a", 0, 0, 0.4443], ["O", "16b", 0.0146, 0.4268, 0.5337], ["O", "16b", 0.0281, 0.404, 0.7908], ["O", "16b", 0.0458, 0.208, 0.5627], ["O", "16b", 0.046, 0.0582, 0.8387], ["O", "16b", 0.0598, 0.0564, 0.6112], ["O", "16b", 0.0636, 0.1671, 0.1602], ["O", "16b", 0.0692, 0.2251, 0.8038], ["O", "16b", 0.0723, 0.1563, 0.3949], ["O", "16b", 0.0737, 0.3296, 0.4644], ["O", "16b", 0.0858, 0.3698, 0.205]], "relaxed_in": "r²SCAN", "starting_structure": "a measured one from the Crystallography Open Database"}, "values": {"band_gap_in_LAK_in_eV": 2.62, "excess_of_the_least_direct_gap_over_the_band_gap_in_LAK_in_eV": 0.01}, "notes_on_the_results": {"notes": ["Band gap in LAK, by VASP, on the structure that r²SCAN gave: 2.62 eV, indirect, from Γ to a point near k = (0.6, 0, 0). The least direct gap is 2.64 eV, at Γ. Here k is in the reciprocal axes of the conventional cell.", "Band gap in r²SCAN itself, by our DFT code in the ground state: 2.55 eV, indirect, from Γ to a point near k = (0.6, 0, 0)."]}, "run_times": {"this_calculation": ["VASP, LAK ground state and band-edge search (66 atoms, 9 k-points): 1.8 h on 16 vCPUs (AMD EPYC)."]}}